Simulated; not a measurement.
{"what": "Decomposition of BH2N(C(CH3)(NCH3))(CH3) in the gas", "formula": "BC4H11N2", "about": "The first step by which one uncharged molecule falls into two, in the gas, which competes with atomic layer deposition. Routes of several steps, chains of radicals, reactions between molecules and those on surfaces weren't searched, and any of them can be far faster. The molecule is a precursor, a co-reactant or a possible by-product of a cycle that deposits a conductor, and may never have been made. Formulas show which atoms are joined, and no multiple bonds.", "method": {"program": "The DFT code, in Gaussian basis sets, with all electrons and scalar relativity (X2C), but for the values that are marked as in plane waves.", "search": "The learned potential OrbMol-v2 searched each species' shapes, conformers and spins. It also ranked the breaking of every bond outside a ring, and the usual eliminations, in which an atom or group moves through a ring of up to six to another that then leaves. It sought the saddles of up to six with low products. DFT followed the loss of each ligand from a metal, and what the potential found likeliest of the rest. Retro-ene steps, those that break two bonds of a ring, and most within one alkyl group weren't searched.", "structures": "The lowest few forms of each low spin, and the saddles, were relaxed in PBE0-D3(BJ), which also gave the harmonic vibrations. That used x2c-TZVPPall on C and H, and the energies' basis on other atoms.", "energies": "Single points on those structures, each with a search for lower electronic states, in x2c-TZVPPall (quadruple zeta from K on) with added diffuse functions, and with no counterpoise correction. Open shells are unrestricted, and so is a singlet where that lowers it. Each species has the spin that is lowest in ωB97M-V, which is the main method, and a saddle has the molecule's. ωB97M(2) is a double hybrid, which can fail badly for a partly filled d shell.", "CCSD(T)": "On restricted Hartree–Fock orbitals, in x2c-TZVPPall, plus MP2's change on going to x2c-QZVPPall with added diffuse functions. Hf to Hg instead have cc-pwCVTZ-PP and cc-pwCVQZ-PP, with core potentials. The valence is correlated, with any shells just under it. It isn't extrapolated to a complete basis.", "plane_waves": "Four functionals that are used on metals' surfaces are shown for comparison, and enter no rate. They are PAW single points on the same structures and spins, with 10 Å or more between periodic images, and cutoffs centred on 510 or 570 eV. RPBE has no dispersion, and optB88-vdW is close kin to rev-vdW-DF2, so their agreement shows little.", "thermal_terms": "An ideal gas of rigid rotors with unscaled harmonic vibrations, in one conformer. The entropy of modes under about 100 cm⁻¹ is damped by Grimme's formula. All the methods share these terms, and the spin–orbit shift.", "charges_and_bond_orders": "Intrinsic charges come from the DFT code's own form of intrinsic atomic orbitals, and bond orders are Wiberg–Mayer indices in similar orbitals.", "rates": "A channel with a saddle has transition-state theory's rate, with no tunnelling. One without is a rough ceiling, as no path was calculated: the equilibrium constant, times the rate at which its products would rejoin at every collision of hard spheres 5 Å across. That ceiling and kT/h cap every channel. A barrier to rejoining, a change of spin or the need to line up can make the real rate lower by powers of ten. Each is then slowed to 100 Pa of N2 by Lindemann and Hinshelwood's formula, with strong collisions and harmonic states. They're forward rates alone, and an error of 10 kJ/mol changes one 8-fold at 300 °C. The shared entropies' error can be tenfold too, and isn't in the spread."}, "check_against_measurements": "A check on 9 measured activation energies (of β-hydride elimination from alkyls of B, Al and Ga, and of the decay of SiH4, Si2H6 and GeH4) missed its marks, as only 5 gave a saddle in PBE0. With ωB97M-V added for such saddles, 9 of the same cases give one, and ωB97M-V is off by a mean of 10 kJ/mol (6.3%), and most on Si2H6, whose saddle lies under its products. Its changes between like molecules are 83% off, and too few are clear for a verdict. On 36 measured main-group bond enthalpies (nearly all to H, halogens or alkyls, and none of them to Ga or In), ωB97M-V is off by a mean of 10 kJ/mol (3.1%), and passes the marks that were set beforehand. Those had too few cases like this molecule's fastest channel to check it. Against 5 measured rates of silanes' and aluminium alkyls' eliminations at high pressure, the rates were off by a mean factor of 18.1 in ωB97M-V, 19.8 in PBE0-D3(BJ) and 86.0 in r²SCAN-D4. As free-energy barriers, in ωB97M-V, 8 differences between them of over 0.2 eV (0.68 on average) were 29% off, and 100% had the right sign. So ωB97M-V missed our pass mark (tenfold, with differences under 50% off and 85% right in sign). No transition metal's rate was checked, nor the slowing at low pressure.", "searched": {"starts_of_the_molecule": 44, "channels_ranked_by_the_learned_potential": 14, "saddles_sought": 3, "saddles_that_it_found": 3}, "doubts": ["A molecule with a ring or a multiple bond often falls apart fastest by a shift of hydrogen, a retro-ene step or its ring's opening, which the total lacks."], "channels": [{"reaction": "BH2N(C(CH3)(NCH3))(CH3) → CH3NC(CH3)NCH2 + BH3", "how": "H moves from C to B through a ring of 4 atoms, and the bond between that B and N breaks", "products_less_the_molecule": {"enthalpy_at_298_K_kJ_per_mol": {"ωB97M-V": 265.9, "PBE0-D3(BJ)": 294.2, "r²SCAN-D4": 279.6, "ωB97M(2)": 264.7, "CCSD(T)": 254.6}, "agreement": "They agree on its sign, and span 40 kJ/mol, or 15% of ωB97M-V's.", "the_same_in_plane_waves": {"rev-vdW-DF2": 273.1, "r²SCAN+rVV10": 282.0, "optB88-vdW": 262.4, "RPBE": 242.4}, "PBE0-D3(BJ)_entropy_at_298_K_and_1_bar_J_per_mol_K": 163}, "saddle": {"notes": "It's the lowest of 32 tries with the learned potential, refined in PBE0-D3(BJ). Only the potential's own saddle, which lies close by, was followed downhill to both sides. In ωB97M-V's enthalpy it lies below the separate products.", "over_the_molecule": {"enthalpy_at_298_K_kJ_per_mol": {"ωB97M-V": 144.1, "PBE0-D3(BJ)": 144.4, "r²SCAN-D4": 128.5, "ωB97M(2)": 142.6, "CCSD(T)": 139.9}, "agreement": "They agree on its sign, and span 16 kJ/mol, or 11% of ωB97M-V's.", "the_same_in_plane_waves": {"rev-vdW-DF2": 125.5, "r²SCAN+rVV10": 128.5, "optB88-vdW": 122.0, "RPBE": 132.0}, "PBE0-D3(BJ)_entropy_at_298_K_and_1_bar_J_per_mol_K": -16}, "in_PBE0-D3(BJ)": {"imaginary_wavenumber_cm⁻¹": 365, "breaking": [{"bond": "C–H", "length_Å": 1.83, "PBE0_order": 0.15}, {"bond": "B–N", "length_Å": 2.901, "PBE0_order": 0.06}], "forming": [{"bond": "B–H", "length_Å": 1.262, "PBE0_order": 0.79}], "atoms_Å": "B 0.000 0.000 0.000; H 0.810 0.895 0.103; H -1.051 0.349 -0.493; N -0.040 -2.801 0.755; C -0.368 -2.536 -0.464; H 0.439 -0.918 -0.747; H 0.106 -3.103 -1.262; H -1.271 -1.988 -0.718; C -0.288 -1.890 1.708; C -0.462 -2.408 3.099; H 0.354 -2.090 3.750; H -0.475 -3.494 3.065; H -1.397 -2.054 3.536; N -0.236 -0.616 1.415; C -0.264 0.385 2.464; H -1.017 1.133 2.220; H 0.703 0.892 2.497; H -0.488 -0.038 3.440"}}, "ceiling_on_the_forward_rate_at_300_°C": {"log10_per_s_in_100_Pa_of_N2": {"ωB97M-V": -5.6, "PBE0-D3(BJ)": -8.2, "r²SCAN-D4": -6.8, "ωB97M(2)": -5.5, "CCSD(T)": -4.6}, "in_ωB97M-V": {"at_high_pressure": {"log10_per_s": -5.6, "Arrhenius_energy_kJ_per_mol": 266, "log10_of_the_prefactor_per_s": 18.6}, "log10_of_the_share_of_10_Pa_of_this_reactant_that_this_step_alone_would_split_at_equilibrium": -5.8}}}, {"reaction": "BH2N(C(CH3)(NCH3))(CH3) → BH2N(C(CH3)(N))(CH3) + CH3", "how": "a covalent bond breaks", "products_less_the_molecule": {"enthalpy_at_298_K_kJ_per_mol": {"ωB97M-V": 316.7, "PBE0-D3(BJ)": 324.5, "r²SCAN-D4": 292.8, "ωB97M(2)": 319.0, "CCSD(T)": 306.1}, "agreement": "They agree on its sign, and span 32 kJ/mol, or 10% of ωB97M-V's.", "the_same_in_plane_waves": {"rev-vdW-DF2": 330.9, "r²SCAN+rVV10": 295.0, "optB88-vdW": 314.8, "RPBE": 293.4}, "PBE0-D3(BJ)_entropy_at_298_K_and_1_bar_J_per_mol_K": 157}, "ceiling_on_the_forward_rate_at_300_°C": {"log10_per_s_in_100_Pa_of_N2": {"ωB97M-V": -10.3, "PBE0-D3(BJ)": -11.0, "r²SCAN-D4": -8.1, "ωB97M(2)": -10.5, "CCSD(T)": -9.3}, "in_ωB97M-V": {"at_high_pressure": {"log10_per_s": -10.3, "Arrhenius_energy_kJ_per_mol": 321, "log10_of_the_prefactor_per_s": 19.0}, "log10_of_the_share_of_10_Pa_of_this_reactant_that_this_step_alone_would_split_at_equilibrium": -8.1}}}, {"reaction": "BH2N(C(CH3)(NCH3))(CH3) → BHN(C(CH3)(NCH3))(CH3) + H", "how": "a covalent bond breaks", "products_less_the_molecule": {"enthalpy_at_298_K_kJ_per_mol": {"ωB97M-V": 356.7, "PBE0-D3(BJ)": 342.9, "r²SCAN-D4": 343.3, "ωB97M(2)": 360.8, "CCSD(T)": 358.5}, "agreement": "They agree on its sign, and span 18 kJ/mol, or 5% of ωB97M-V's.", "the_same_in_plane_waves": {"rev-vdW-DF2": 356.0, "r²SCAN+rVV10": 342.5, "optB88-vdW": 354.4, "RPBE": 334.6}, "PBE0-D3(BJ)_entropy_at_298_K_and_1_bar_J_per_mol_K": 124}, "ceiling_on_the_forward_rate_at_300_°C": {"log10_per_s_in_100_Pa_of_N2": {"ωB97M-V": -15.2, "PBE0-D3(BJ)": -13.9, "r²SCAN-D4": -14.0, "ωB97M(2)": -15.6, "CCSD(T)": -15.3}, "in_ωB97M-V": {"at_high_pressure": {"log10_per_s": -15.2, "Arrhenius_energy_kJ_per_mol": 361, "log10_of_the_prefactor_per_s": 17.7}, "log10_of_the_share_of_10_Pa_of_this_reactant_that_this_step_alone_would_split_at_equilibrium": -10.9}}}], "these_channels_together": {"conditions": "10 Pa of the vapour in 100 Pa of N2. In ωB97M-V at 300 °C the fastest is BH2N(C(CH3)(NCH3))(CH3) → CH3NC(CH3)NCH2 + BH3, which has only a ceiling. It's for single molecules, with no oligomer counted.", "fastest_of_them_at_300_°C": "the same in every method", "log10_of_the_ceiling_on_the_forward_rate_per_s": {"100 °C": {"ωB97M-V": -18.6, "PBE0-D3(BJ)": -22.5, "r²SCAN-D4": -20.5, "ωB97M(2)": -18.4, "CCSD(T)": -17.0}, "200 °C": {"ωB97M-V": -10.7, "PBE0-D3(BJ)": -13.8, "r²SCAN-D4": -12.2, "ωB97M(2)": -10.6, "CCSD(T)": -9.5}, "300 °C": {"ωB97M-V": -5.6, "PBE0-D3(BJ)": -8.2, "r²SCAN-D4": -6.8, "ωB97M(2)": -5.5, "CCSD(T)": -4.6}, "400 °C": {"ωB97M-V": -2.0, "PBE0-D3(BJ)": -4.2, "r²SCAN-D4": -3.0, "ωB97M(2)": -1.9, "CCSD(T)": -1.1}}, "spread_across_methods_in_powers_of_ten": {"100 °C": 5.5, "200 °C": 4.4, "300 °C": 3.6, "400 °C": 3.1}, "°C_at_which_the_ceiling_on_the_forward_rate_reaches_0.01_per_s": {"ωB97M-V": 400, "PBE0-D3(BJ)": 470, "r²SCAN-D4": 435, "ωB97M(2)": 395, "CCSD(T)": 370}, "°C_at_which_BH2N(C(CH3)(NCH3))(CH3) → CH3NC(CH3)NCH2 + BH3_alone_would_split_1%_of_10_Pa_of_its_reactant_at_equilibrium": {"ωB97M-V": 560, "PBE0-D3(BJ)": 650, "r²SCAN-D4": 600, "ωB97M(2)": 555, "CCSD(T)": 525}}, "species": [{"species": "BH2N(C(CH3)(NCH3))(CH3)", "spin_in_ωB97M-V": "singlet", "in_PBE0-D3(BJ)": {"bond_lengths_Å": {"B–H": [1.21], "B–N": [1.58], "C–N": [1.32, 1.43], "C–H": [1.09, 1.1], "C–C": [1.48]}, "further_contact_that_closes_a_ring_Å": {"B–N": 1.58}, "dipole_moment_D": 4.02, "highest_filled_level_eV": -6.27, "orbital_gap_eV": 5.92, "zero_point_energy_kJ_per_mol": 404.0, "entropy_at_298_K_J_per_mol_K": 379, "atoms_Å": "B 0.000 0.000 0.000; H 1.014 0.569 -0.330; H -1.005 0.356 -0.569; N 0.145 -1.575 0.109; C -0.001 -2.714 -0.736; H 0.709 -2.655 -1.563; H 0.196 -3.640 -0.191; H -1.008 -2.777 -1.163; C -0.014 -1.469 1.417; C -0.027 -2.529 2.454; H 0.655 -2.276 3.267; H 0.275 -3.487 2.035; H -1.027 -2.635 2.878; N -0.163 -0.164 1.567; C -0.023 0.626 2.746; H -0.720 1.466 2.716; H 0.989 1.036 2.845; H -0.244 0.041 3.641"}}, {"species": "BH2N(C(CH3)(N))(CH3)", "spin_in_ωB97M-V": "doublet", "in_PBE0-D3(BJ)": {"bond_lengths_Å": {"B–H": [1.19], "B–N": [1.4], "C–N": [1.26, 1.4, 1.46], "C–H": [1.09], "C–C": [1.5]}, "atoms_Å": "B 0.000 0.000 0.000; H 0.978 0.468 0.491; H -0.526 -0.971 0.452; N -0.572 0.580 -1.139; C -1.770 0.030 -1.764; H -2.569 0.773 -1.771; H -1.564 -0.250 -2.798; H -2.087 -0.844 -1.203; C -0.071 1.720 -1.784; C 1.158 2.400 -1.258; H 1.383 3.256 -1.890; H 0.999 2.739 -0.234; H 2.006 1.715 -1.262; N -0.639 2.188 -2.806"}}, {"species": "CH3", "spin_in_ωB97M-V": "doublet", "in_PBE0-D3(BJ)": {"bond_lengths_Å": {"C–H": [1.08]}, "atoms_Å": "C 0.000 0.000 0.000; H 0.208 0.568 0.894; H -0.318 -1.029 0.076; H 0.110 0.460 -0.970"}}, {"species": "BHN(C(CH3)(NCH3))(CH3)", "spin_in_ωB97M-V": "doublet", "in_PBE0-D3(BJ)": {"bond_lengths_Å": {"B–H": [1.19], "B–N": [1.45], "C–N": [1.4, 1.41, 1.43], "C–H": [1.09, 1.1], "C–C": [1.48]}, "further_contact_that_closes_a_ring_Å": {"B–N": 1.45}, "atoms_Å": "B 0.000 0.000 0.000; H 0.800 -0.567 -0.673; N -0.117 0.298 1.412; C 0.697 0.476 2.570; H 1.631 -0.069 2.435; H 0.945 1.528 2.755; H 0.207 0.081 3.465; C -1.378 0.845 1.146; C -1.989 2.019 1.800; H -1.437 2.944 1.573; H -2.004 1.895 2.884; H -3.018 2.155 1.463; N -1.295 0.601 -0.236; C -2.364 0.536 -1.180; H -1.953 0.345 -2.171; H -2.911 1.483 -1.226; H -3.082 -0.259 -0.949"}}, {"species": "H", "spin_in_ωB97M-V": "doublet"}, {"species": "BH3", "spin_in_ωB97M-V": "singlet", "in_PBE0-D3(BJ)": {"bond_lengths_Å": {"B–H": [1.19]}, "atoms_Å": "B 0.000 0.000 0.000; H 0.849 -0.327 -0.771; H -1.114 -0.405 -0.132; H 0.265 0.732 0.903"}}, {"species": "CH3NC(CH3)NCH2", "spin_in_ωB97M-V": "singlet", "in_PBE0-D3(BJ)": {"bond_lengths_Å": {"C–H": [1.09, 1.1], "C–N": [1.26, 1.41, 1.45], "C–C": [1.49]}, "atoms_Å": "C 0.000 0.000 0.000; H 0.338 0.836 0.622; H -0.428 0.242 -0.972; N 0.085 -1.205 0.350; C 0.632 -1.557 1.596; C -0.352 -1.574 2.720; H 0.131 -1.961 3.614; H -0.730 -0.567 2.913; H -1.211 -2.197 2.462; N 1.830 -1.924 1.765; C 2.731 -1.918 0.635; H 2.240 -2.145 -0.317; H 3.212 -0.939 0.535; H 3.522 -2.647 0.812"}}], "relaxed_again_in_plane_waves": {"method": "From the same search, relaxed in rev-vdW-DF2 with the spin held, and with vibrations by finite differences. Its entropy is harmonic, at 1 bar, with softer modes raised to 50 cm⁻¹.", "species": [{"species": "BH2N(C(CH3)(NCH3))(CH3)", "in_rev-vdW-DF2": {"spin": "singlet", "entropy_at_298_K_J_per_mol_K": 387, "wavenumbers_cm⁻¹_(imaginary_as_negative)": "-43 95 107 123 183 199 236 258 406 541 591 673 699 832 852 866 909 1003 1014 1085 1099 1102 1132 1160 1171 1274 1354 1393 1406 1421 1426 1433 1439 1456 1456 1551 1577 2414 2456 2898 2904 2954 2970 2971 3007 3007 3010 3047"}}]}, "run_times": ["search over shapes, conformers and spins, with the learned potential OrbMol-v2, 6 runs (4 to 18 atoms): 10 to 100 s each on 4 vCPUs (AMD EPYC).", "rev-vdW-DF2 relaxations and vibrations in plane waves, in the DFT code (18 atoms): 1,343 s on 8 vCPUs (AMD EPYC).", "single points in four functionals in plane waves, in the DFT code, 9 runs (1 to 18 atoms): 47 to 174 s each on 8 vCPUs (AMD EPYC).", "PBE0-D3(BJ) relaxations and vibrations, in the DFT code, 2 runs (17 to 18 atoms): 76 to 110 s each on 8 vCPUs (AMD EPYC).", "single points in four functionals, with PBE0's charges and bond orders, in the DFT code, 3 runs (17 to 18 atoms): 59 to 103 s each on 8 vCPUs (AMD EPYC, Intel Xeon).", "survey of the ways to fall apart, with the learned potential OrbMol-v2 (18 atoms): 77 s on 4 vCPUs (AMD EPYC).", "CCSD(T) in a triple-zeta basis, and MP2 in a quadruple-zeta one, in the DFT code, 5 runs (14 to 18 atoms): 31 to 632 s each on 16 vCPUs (AMD EPYC).", "PBE0-D3(BJ) relaxations and vibrations, in the DFT code, 5 runs (1 to 14 atoms): 3 to 125 s each on 4 vCPUs (AMD EPYC).", "single points in four functionals, with PBE0's charges and bond orders, in the DFT code, 5 runs (1 to 14 atoms): 4 to 82 s each on 4 vCPUs (AMD EPYC).", "CCSD(T) in a triple-zeta basis, and MP2 in a quadruple-zeta one, in the DFT code, 3 runs (1 to 4 atoms): 2 to 4 s each on 4 vCPUs (AMD EPYC).", "search for a saddle point, with the learned potential OrbMol-v2, 3 runs (18 atoms): 258 to 431 s each on 4 vCPUs (AMD EPYC).", "PBE0-D3(BJ) saddle search and vibrations, in the DFT code (18 atoms): 78 s on 8 vCPUs (AMD EPYC)."]}